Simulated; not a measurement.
{"formula": "NaInPaBr6", "space_group": "P-31c", "property": "relaxed structure and formation energy", "method": {"name": "r²SCAN+rVV10", "program": "dft", "known_error": "On compounds of Pa to Cm in our tests, with or without rVV10, it missed over 50 measured formation enthalpies by 0.07 to 0.08 eV per atom and 147 volumes by 2.2% on average. Its competing phases and elements may have used any of our builds. Put on one zero, their energies agreed within 0.13 meV per atom in nine of ten, but about one magnetic run in fifty ended in another state."}, "notes": ["A learned potential took the relaxation's first steps, and DFT finished it. No distortion of lower symmetry was looked for, except any that an order of spins or orbitals brings, so the crystal may be unstable against one.", "The values with spin–orbit coupling rest on a further run, with no atom moved and the spins started along c. All the others leave it out. With Pa to Cm we haven't tested the coupling's effect on the formation energy against measurement, and it can differ much between functionals and between programs.", "The hull is built from a list of measured and predicted phases of these elements, in the same method. Most of those were relaxed by a learned potential and then loosely by DFT, which in a few left the potential's cell as it was.", "In our tests the cohesive energies of Th to Cm missed by up to 1 eV per atom.", "Our list of phases has no other structure of this formula, so none was compared.", "Few compounds of Pa have been made, so a missing competing phase is likelier than usual.", "A partly filled 5f shell has several states in r²SCAN, and a calculation can end in one that is up to 0.1 eV per atom above the lowest, with another gap and another ranking of the magnetic orders.", "The moments on protactinium are the spins alone, without the orbital moment, which opposes the spin and is usually as large or larger. The real moments on protactinium, and their order, may be quite different, or they may vanish.", "Protactinium has no stable isotope, so this crystal is radioactive.", "With spin–orbit coupling a gap in r²SCAN+rVV10 is usually too narrow, so it needn't be nearer the real one than the gap without.", "r²SCAN+rVV10 can choose the wrong magnetic order, or give one to a crystal that really has none."], "caution": "Some of these results are doubtful; see the notes after them.", "values": {"formation_energy_eV_per_atom": -1.493, "energy_above_hull_meV_per_atom": 22, "cohesive_energy_eV_per_atom": 3.66, "band_gap_eV": 1.22, "gap_is_direct": false, "least_direct_gap_eV": 1.23, "density_g_per_cm3": 4.38, "volume_Å3_per_atom": 35.73, "magnetic_order": "ferromagnetic", "kind_of_order_is_decided_in_this_method": false, "net_moment_μB_per_formula_unit": 1.0, "formation_energy_with_spin_orbit_eV_per_atom": -1.488, "band_gap_with_spin_orbit_eV": 0.96, "dimensions_of_bonding": 3, "is_polar": false, "nearest_neighbours_Å": {"Pa–Br": 2.81, "Na–Br": 2.93, "In–Br": 3.22}, "neighbours": {"Na": "6 Br at 2.93 Å [NaBr₆ octahedron, angles 81 to 95°]", "In": "6 Br at 3.22 Å [InBr₆ octahedron, angles 87 to 93°]", "Pa": "6 Br at 2.81 Å [PaBr₆ octahedron, angles 86 to 95°]", "Br": "1 Pa at 2.81 Å, 1 Na at 2.93 Å and 1 In at 3.22 Å"}, "lowest_mixture_of_other_formulas": [{"formula": "In2PaBr6", "space_group": "P2_1/c", "share_of_atoms": 0.5, "formation_energy_eV_per_atom": -1.282, "structure_is_from": "Alexandria"}, {"formula": "Na2PaBr6", "space_group": "P-31c", "share_of_atoms": 0.5, "formation_energy_eV_per_atom": -1.747, "structure_is_by_analogy": true}], "energy_above_that_mixture_meV_per_atom": 22}, "structure": {"cell": {"a": 7.417, "c": 13.499}, "sites": [["Na", "2c", "1/3", "2/3", 0.25], ["In", "2b", 0, 0, 0], ["Pa", "2d", "2/3", "1/3", 0.25], ["Br", "12i", 0.0128, 0.3711, 0.6295]], "relaxed_in": "r²SCAN+rVV10", "before_relaxation": {"source": "a calculated one from the Alexandria database", "space_group": "P-31c", "cell": {"a": 7.574, "c": 14.123}, "sites": [["Na", "2c", "1/3", "2/3", 0.25], ["In", "2b", 0, 0, 0], ["Pa", "2d", "2/3", "1/3", 0.25], ["Br", "12i", 0.02, 0.372, 0.6349]]}}, "notes_on_the_results": {"notes": ["Another state ties with parallel spins, which are shown by convention.", "Through its 6 Br, Na shares edges with 3 Pa, and corners with 6 In. Through its 6 Br, In shares corners with 6 Na and 6 Pa. Through its 6 Br, Pa shares edges with 3 Na, and corners with 6 In.", "The formation energy is relative to bcc Na, fcc In, tetragonal Pa and solid Br₂.", "The magnetic order is undecided, since the lowest states are too close to rank with confidence. The spins lie 7.4 Å or more apart and hardly couple, so they would be paramagnetic at all but the lowest temperatures.", "The band gap is indirect, from Γ to a point near k = (0.33, 0.33, 0.33). Both edges of the gap belong to the majority spin. The least direct gap within one spin lies at a point near k = (0.33, 0.33, 0.33). r²SCAN puts the filled 5f levels of protactinium too high and the empty ones too low, so the real gap may be much wider than r²SCAN's, as it was by 1.5 to 2 eV in our tests of three dioxides. Here k is in the reciprocal axes of the conventional cell."]}, "run_times": {"relaxation_and_ground_state": ["The learned potential PET-MAD, first guess at the structure, which DFT may not use (18 atoms): 13 s on 4 vCPUs (AMD EPYC).", "r²SCAN+rVV10 single point, 4 runs (18 atoms, 18 k-points): from 14 s (light settings) to 37 s (spin-polarised) on 4 vCPUs (Intel Xeon), summing to 1.7 min.", "r²SCAN+rVV10 single point, 5 runs (spin-polarised, light settings): from 9 s (18 atoms, 32 k-points) to 49 s (36 atoms, 16 k-points) on 16 vCPUs (Intel Xeon), summing to 2.5 min.", "r²SCAN+rVV10 relaxation, 3 runs (18 atoms, spin-polarised): from 13 s to 27 s (both of those: 75 k-points, 2 steps) on 16 vCPUs (Intel Xeon), summing to 65 s.", "r²SCAN+rVV10 single point with band energies, 3 runs (18 atoms, spin-polarised): from 11 s (12 k-points, bands at 9 k-points) to 33 s (75 k-points, bands at 29 k-points) on 16 vCPUs (Intel Xeon), summing to 61 s.", "r²SCAN+rVV10+SOC single point with band energies, 2 runs (18 atoms, 12 k-points): 36 s (bands at 9 k-points) and 41 s (with a search for the band edges over many further k-points) on 16 vCPUs (Intel Xeon).", "Together these used 1.7 vCPU-hours."]}}